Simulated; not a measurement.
{"material": "amorphous Si₀.₉Al₀.₁O₁.₉₅ on SiGe₃", "family": "amorphous insulators on silicon, germanium and other cubic channels", "design": {"channel": "SiGe3", "host": "Si", "guest": "Al", "share": 0.1, "nitrogen": 0}, "what": "one cell of amorphous Si₀.₉Al₀.₁O₁.₉₅", "formula": "Al4O78Si36", "method": "Quenched from the melt with the learned potential PET-MAD, which also gave the vibrations, and relaxed with its cell in r²SCAN (our DFT code). The gap with vibrations is from one snapshot, so its difference from the gap at rest is noisy. A gap is at Γ. It passes over one filled level for every 20 anions, and up to as many empty ones that are spread over fewer than ten atoms. The optical permittivity is from r²SCAN in VASP.", "check_against_measurements": {"summary": "This method failed its check, against internal photoemission from one group on 12 channels and photoemission from seven groups on silicon. Between channels, a change in the insulator's conduction edge over the channel's valence edge was 0.68 eV off (root mean square), where 0.5 was allowed and predicting no change gives 0.70. A change of insulator was 0.69 eV off for electrons, against 0.64, and 0.87 for holes, against 0.92. Without silica, both were about twice as far off as predicting no change. Against internal photoemission, the conduction edges of insulators other than silica lay 0.5 eV too low on silicon, on average, and 0.5 eV too high on germanium. Barriers for holes were 0.7 eV too high on average, and Al₂O₃'s and HfO₂'s on silicon 0.9 to 2.3 eV too high. Nine of the alloy channels weren't compared, SiGe among them. The channel's gap, which the barrier for electrons subtracts, is unchecked, as are the density, the permittivity and the bonds.", "properties": {}}, "caveats": ["By our own rule, a cell is partly crystallised if its cations' strongest Bragg peak is over half a perfect crystal's. Glassy ones have 0.15 to 0.4 of it, and some lie between.", "The hybrid's gaps of these glasses can miss those of real films by about 2 eV either way. Silica's is 9.9 eV against a measured 8.9 (Afanas'ev and Stesmans, 2000)."], "quench_ps": 13.8, "partly_crystallised": false, "density_g_cm3": 2.31, "optical_permittivity_zz": 2.184, "gap_ev": {"r2scan": 5.558, "hse06": 6.68, "dielectric_dependent_pbe0": 9.633, "dielectric_dependent_pbe0_with_vibrations": 9.448}, "cations": {"Al": {"anions_around": 4.0, "median_bond_angstrom": 1.737}, "Si": {"anions_around": 4.0, "median_bond_angstrom": 1.616}}, "largest_force_left_ev_angstrom": 0.039, "structure_from_learned_potential": {"lattice_angstrom": [[11.935, 0.0, 0.0], [0.0, 11.935, 0.0], [0.0, 0.0, 11.935]], "sites_fractional": [["O", 0.245, 0.529, 0.3254], ["Si", 0.8676, 0.3135, 0.6725], ["O", 0.4363, 0.1258, 0.1976], ["O", 0.8075, 0.9841, 0.0999], ["O", 0.4358, 0.0573, 0.4965], ["O", 0.2441, 0.3281, 0.0601], ["Si", 0.2643, 0.2777, 0.7524], ["Al", 0.6407, 0.922, 0.7369], ["O", 0.8241, 0.2018, 0.1127], ["O", 0.0759, 0.8665, 0.8053], ["O", 0.0072, 0.63, 0.5247], ["Si", 0.8996, 0.4929, 0.2724], ["Si", 0.7671, 0.6463, 0.883], ["O", 0.9741, 0.8802, 0.0059], ["Si", 0.0709, 0.6023, 0.6444], ["Si", 0.2244, 0.0946, 0.9185], ["Si", 0.63, 0.0847, 0.9124], ["Si", 0.3163, 0.075, 0.1566], ["Si", 0.781, 0.7864, 0.2861], ["O", 0.1477, 0.9252, 0.5996], ["O", 0.4772, 0.9801, 0.7146], ["O", 0.4354, 0.5711, 0.4147], ["Si", 0.1024, 0.3739, 0.5785], ["O", 0.87, 0.0388, 0.3818], ["Al", 0.4522, 0.4329, 0.8475], ["O", 0.3481, 0.3145, 0.2632], ["O", 0.6898, 0.7094, 0.2254], ["Si", 0.7735, 0.599, 0.462], ["Si", 0.9205, 0.9152, 0.1253], ["O", 0.8549, 0.5464, 0.9099], ["O", 0.829, 0.7353, 0.797], ["O", 0.8963, 0.3722, 0.218], ["O", 0.8463, 0.5759, 0.1791], ["O", 0.8285, 0.4992, 0.3918], ["Si", 0.9593, 0.7503, 0.4881], ["Si", 0.0126, 0.9481, 0.8935], ["O", 0.6332, 0.9538, 0.8788], ["O", 0.4113, 0.8438, 0.5651], ["O", 0.9876, 0.5755, 0.7458], ["O", 0.8908, 0.3768, 0.7885], ["Si", 0.521, 0.447, 0.1156], ["Si", 0.4032, 0.9309, 0.4616], ["O", 0.2901, 0.8408, 0.7485], ["O", 0.8853, 0.1811, 0.6942], ["O", 0.5518, 0.3763, 0.7502], ["O", 0.738, 0.018, 0.688], ["O", 0.3422, 0.707, 0.2584], ["O", 0.4645, 0.8888, 0.3518], ["O", 0.0228, 0.2637, 0.0571], ["Si", 0.7982, 0.7456, 0.664], ["O", 0.3045, 0.0988, 0.0241], ["O", 0.5633, 0.2164, 0.5917], ["O", 0.3615, 0.1917, 0.7081], ["O", 0.6952, 0.0922, 0.2539], ["O", 0.3031, 0.9439, 0.1791], ["O", 0.144, 0.7128, 0.6649], ["O", 0.1728, 0.2842, 0.6523], ["O", 0.1313, 0.3792, 0.448], ["Si", 0.7357, 0.0243, 0.3631], ["Si", 0.5319, 0.643, 0.7542], ["O", 0.0863, 0.0385, 0.4085], ["O", 0.2178, 0.1538, 0.2089], ["Si", 0.1617, 0.839, 0.7061], ["O", 0.8843, 0.809, 0.2033], ["O", 0.7426, 0.3411, 0.6278], ["Al", 0.3514, 0.8465, 0.2707], ["O", 0.968, 0.3535, 0.5877], ["O", 0.5473, 0.3281, 0.1809], ["O", 0.4848, 0.4229, 0.99], ["O", 0.1911, 0.2216, 0.8656], ["O", 0.7393, 0.1496, 0.8613], ["O", 0.9114, 0.0109, 0.8323], ["O", 0.107, 0.0349, 0.9378], ["O", 0.1332, 0.3587, 0.2392], ["O", 0.8452, 0.7166, 0.4007], ["Si", 0.7396, 0.0995, 0.1263], ["Si", 0.1356, 0.4531, 0.3343], ["Si", 0.9881, 0.0631, 0.3162], ["Si", 0.5366, 0.5557, 0.502], ["O", 0.0253, 0.5298, 0.309], ["O", 0.0058, 0.9825, 0.2069], ["Si", 0.2363, 0.2892, 0.1886], ["Si", 0.1381, 0.9273, 0.464], ["O", 0.44, 0.5757, 0.8191], ["Si", 0.9544, 0.4831, 0.842], ["O", 0.9846, 0.1874, 0.2688], ["Si", 0.4128, 0.8552, 0.6992], ["O", 0.5201, 0.224, 0.3755], ["O", 0.7364, 0.6866, 0.0098], ["O", 0.6386, 0.5184, 0.119], ["Si", 0.8186, 0.0888, 0.7674], ["Si", 0.3675, 0.5799, 0.2955], ["O", 0.6323, 0.1063, 0.0456], ["Si", 0.4192, 0.0916, 0.7781], ["O", 0.644, 0.6103, 0.4349], ["O", 0.6545, 0.6188, 0.8109], ["O", 0.7215, 0.89, 0.3447], ["O", 0.6828, 0.81, 0.6523], ["O", 0.4333, 0.5194, 0.1934], ["O", 0.3058, 0.0353, 0.8288], ["O", 0.1457, 0.4938, 0.6261], ["Si", 0.7266, 0.618, 0.1281], ["O", 0.525, 0.6216, 0.6194], ["O", 0.5028, 0.7798, 0.7649], ["O", 0.5128, 0.1373, 0.8624], ["Si", 0.4665, 0.2474, 0.2533], ["O", 0.6546, 0.0653, 0.4619], ["Si", 0.5437, 0.1431, 0.4803], ["Al", 0.1248, 0.329, 0.9768], ["O", 0.2676, 0.9111, 0.4151], ["O", 0.3185, 0.3848, 0.8056], ["O", 0.0523, 0.8254, 0.4269], ["Si", 0.9387, 0.2575, 0.1603], ["O", 0.9017, 0.8091, 0.5957], ["O", 0.5653, 0.4268, 0.5312], ["O", 0.7925, 0.624, 0.594], ["O", 0.0627, 0.4413, 0.9088], ["Si", 0.6042, 0.342, 0.6326]]}, "structure_after_r2scan": {"lattice_angstrom": [[11.757, 0.137, -0.062], [0.137, 12.252, 0.192], [-0.062, 0.192, 11.816]], "sites_fractional": [["O", 0.2421, 0.5325, 0.3082], ["Si", 0.8693, 0.3189, 0.6687], ["O", 0.4408, 0.1314, 0.2031], ["O", 0.815, 0.0013, 0.1001], ["O", 0.4336, 0.055, 0.4969], ["O", 0.2385, 0.3237, 0.0587], ["Si", 0.2663, 0.2688, 0.7532], ["Al", 0.6539, 0.9356, 0.732], ["O", 0.8086, 0.2154, 0.1163], ["O", 0.0801, 0.8666, 0.8127], ["O", 0.0111, 0.6366, 0.5232], ["Si", 0.8969, 0.4931, 0.2749], ["Si", 0.7649, 0.6418, 0.8818], ["O", 0.9765, 0.8833, 0.0112], ["Si", 0.0727, 0.6052, 0.6465], ["Si", 0.2303, 0.091, 0.9228], ["Si", 0.6361, 0.0846, 0.9083], ["Si", 0.3218, 0.0798, 0.1606], ["Si", 0.7744, 0.7901, 0.2826], ["O", 0.1421, 0.9186, 0.6009], ["O", 0.4831, 0.9708, 0.7185], ["O", 0.4283, 0.5688, 0.413], ["Si", 0.1063, 0.3837, 0.5795], ["O", 0.8666, 0.0321, 0.3819], ["Al", 0.4582, 0.4215, 0.8473], ["O", 0.3459, 0.3144, 0.2634], ["O", 0.6851, 0.7143, 0.2211], ["Si", 0.7715, 0.6023, 0.4611], ["Si", 0.9226, 0.9219, 0.1286], ["O", 0.8576, 0.5457, 0.9135], ["O", 0.8232, 0.7323, 0.7959], ["O", 0.8903, 0.375, 0.2237], ["O", 0.8442, 0.5798, 0.1815], ["O", 0.8307, 0.5035, 0.3972], ["Si", 0.9568, 0.7533, 0.485], ["Si", 0.0208, 0.9492, 0.8994], ["O", 0.648, 0.9578, 0.8763], ["O", 0.417, 0.8446, 0.5667], ["O", 0.982, 0.575, 0.7413], ["O", 0.8777, 0.3859, 0.7827], ["Si", 0.5229, 0.4485, 0.118], ["Si", 0.4043, 0.9317, 0.462], ["O", 0.293, 0.8416, 0.7492], ["O", 0.8964, 0.1909, 0.6976], ["O", 0.559, 0.3655, 0.7519], ["O", 0.7529, 0.0268, 0.6835], ["O", 0.3456, 0.7118, 0.2559], ["O", 0.4669, 0.8903, 0.3529], ["O", 0.0121, 0.2681, 0.058], ["Si", 0.7926, 0.7487, 0.6614], ["O", 0.3139, 0.1062, 0.0261], ["O", 0.5629, 0.2114, 0.5947], ["O", 0.3546, 0.1774, 0.7028], ["O", 0.6884, 0.0917, 0.2539], ["O", 0.3093, 0.9515, 0.1815], ["O", 0.1431, 0.7113, 0.6762], ["O", 0.1736, 0.29, 0.6536], ["O", 0.1427, 0.3892, 0.45], ["Si", 0.7305, 0.0203, 0.3635], ["Si", 0.5284, 0.6316, 0.7521], ["O", 0.0846, 0.0397, 0.4125], ["O", 0.2186, 0.1548, 0.2109], ["Si", 0.1619, 0.8353, 0.7108], ["O", 0.879, 0.8167, 0.2019], ["O", 0.7426, 0.3357, 0.6161], ["Al", 0.3543, 0.8476, 0.2709], ["O", 0.9701, 0.3644, 0.5863], ["O", 0.5497, 0.3321, 0.1883], ["O", 0.4908, 0.4212, 0.9917], ["O", 0.1892, 0.213, 0.8647], ["O", 0.7441, 0.1511, 0.8582], ["O", 0.9235, 0.0195, 0.8344], ["O", 0.1164, 0.0285, 0.9491], ["O", 0.1298, 0.3564, 0.2421], ["O", 0.8413, 0.7176, 0.3974], ["Si", 0.7357, 0.1075, 0.1269], ["Si", 0.1382, 0.454, 0.3291], ["Si", 0.9847, 0.0623, 0.3174], ["Si", 0.5327, 0.5509, 0.5004], ["O", 0.0243, 0.528, 0.3059], ["O", 0.0096, 0.9817, 0.2123], ["Si", 0.2329, 0.2872, 0.1897], ["Si", 0.1352, 0.9258, 0.4643], ["O", 0.4369, 0.5592, 0.8111], ["Si", 0.95, 0.4817, 0.8371], ["O", 0.9747, 0.1845, 0.2683], ["Si", 0.4189, 0.8487, 0.7021], ["O", 0.5205, 0.2245, 0.3807], ["O", 0.7306, 0.6844, 0.0062], ["O", 0.6385, 0.5209, 0.1244], ["Si", 0.8294, 0.0964, 0.7661], ["Si", 0.3658, 0.584, 0.289], ["O", 0.6292, 0.1073, 0.0413], ["Si", 0.42, 0.0812, 0.7759], ["O", 0.64, 0.6036, 0.4305], ["O", 0.6544, 0.6072, 0.809], ["O", 0.7153, 0.8903, 0.3426], ["O", 0.6794, 0.8224, 0.651], ["O", 0.4317, 0.5221, 0.1891], ["O", 0.3113, 0.027, 0.8367], ["O", 0.1494, 0.4982, 0.6291], ["Si", 0.722, 0.621, 0.1288], ["O", 0.5253, 0.6178, 0.6154], ["O", 0.4987, 0.7623, 0.7692], ["O", 0.5163, 0.1321, 0.8524], ["Si", 0.4676, 0.2499, 0.2563], ["O", 0.652, 0.0589, 0.4656], ["Si", 0.5419, 0.1396, 0.4843], ["Al", 0.1188, 0.3212, 0.9736], ["O", 0.2667, 0.9097, 0.4161], ["O", 0.3278, 0.3649, 0.8095], ["O", 0.0483, 0.8299, 0.4236], ["Si", 0.9276, 0.2631, 0.1627], ["O", 0.8975, 0.8086, 0.5922], ["O", 0.5561, 0.4231, 0.5318], ["O", 0.786, 0.6319, 0.5927], ["O", 0.0628, 0.4312, 0.8962], ["Si", 0.6034, 0.335, 0.6302]]}, "run_times": ["r²SCAN and HSE06 on the channel's crystal in our DFT code (8 atoms): 227 s on 16 vCPUs (AMD EPYC).", "melt, quench and vibrations of the glass with PET-MAD, 6 runs (118 atoms): 2,426 to 2,746 s each on 4 vCPUs (AMD EPYC).", "r²SCAN relaxation of the glass in our DFT code, 6 runs (118 atoms): 82 to 181 s each on 16 vCPUs (AMD EPYC, Intel Xeon).", "levels of the glass in our DFT code, once with HSE06 and twice with dielectric-dependent PBE0, 6 runs (118 atoms): 219 to 574 s each on 16 vCPUs (AMD EPYC, Intel Xeon).", "melt and quench of the insulator on the channel with PET-MAD, 10 runs (234 atoms): 566 to 1,296 s each on 16 vCPUs (AMD EPYC, Intel Xeon).", "r²SCAN relaxation of the stack in our DFT code, 10 runs (234 atoms): 288 to 669 s each on 16 vCPUs (AMD EPYC, Intel Xeon)."]}